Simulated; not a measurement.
{"property": "how strain changes a point defect's energies", "host": "zinc-blende CdTe", "formula": "CdTe", "defect": "As on a site of Te paired with Cl on a site of Te", "symbol": "As_Te–Cl_Te", "method": "Plane-wave PAW DFT, in a supercell of 256 sites with one k-point away from Γ, Gaussian smearing of 0.01 eV and no symmetry, at 0 K and without vibrations, dispersion or spin–orbit coupling. Each charge starts from its own lowest site, structure and spin, which a search of many sites, rebonded shapes and random moves had found in r²SCAN and HSE06, without strain and with an older build. HSE06 relaxed the atoms to 0.005 eV/Å without strain, and to 0.01 at each strain of the series. DD-r²SCAN and r²SCAN each moved the atoms again, without strain. Each method has its own lattice and elastic constants, and its cutoff's middle is 390 eV in HSE06, 450 eV in DD-r²SCAN and 450 eV in r²SCAN. DD-r²SCAN is a dielectric-dependent global hybrid on r²SCAN, whose 13.3% of exact exchange is the inverse of r²SCAN's optical permittivity. Each relaxed cell was searched for lower electronic states. A strained one starts from the unstrained structure and magnetic order, so another form may come lower under strain. Dipoles come from the stress less the perfect supercell's, averaged over the defect's own symmetry.", "known_error": "Against measurements, and as a share of their mean size, HSE06 missed the volumes of 12 dopants in Si, Ge, GaAs and diamond by 20% on average, the pressure shifts of 16 levels in Si, Ge, GaAs and InP by 19%, and the traceless dipoles of 6 defects in Si and diamond by 26%, with every clear sign right. Most of those levels' shifts are largely the band's own. No other host was checked, and so no oxide or nitride.", "definitions": "Strain and stress are positive in tension. The conventional cell's a lies along x and its b in the plane of x and y, and tensors are listed as xx, yy, zz, yz, xz and xy. The elastic dipole is minus the formation energy's slope in the strain, with the atoms' chemical potentials fixed. The relaxation volume is that energy's slope in the pressure, where 1 Å³ is 6.24 meV/GPa. It's the crystal's change of volume at a fixed number of sites. An atom's listed neighbours are only its nearest, and may leave out bonds that are over about a tenth longer. Under biaxial strain the crystal is a film on the named plane with a free face, and under uniaxial stress a bar along the named direction with free sides, both by linear elasticity. Slopes are for the printed orientation under each equivalent plane or direction. The series takes at each sign the one that lowers the energy most, as if the defect could turn.", "notes": ["By the search it can also take the charge +2, at which it wasn't strained."], "host_crystal": {"space_group": "F-43m", "a_b_c_Å": {"HSE06": [6.564, 6.564, 6.564], "DD-r²SCAN": [6.542, 6.542, 6.542], "r²SCAN": [6.557, 6.557, 6.557]}, "volume_per_atom_Å3": {"HSE06": 35.35, "DD-r²SCAN": 34.99, "r²SCAN": 35.25}, "bulk_modulus_GPa": {"HSE06": 40, "DD-r²SCAN": 42, "r²SCAN": 40}, "elastic_constants_in_HSE06_GPa": {"C11": 52, "C12": 33, "C44": 20}, "band_gap_eV": {"HSE06": 1.5, "DD-r²SCAN": 1.83, "r²SCAN": 1.17}, "gap_under_pressure_meV_per_GPa": {"HSE06": 86.0, "DD-r²SCAN": 83.7, "r²SCAN": 79.7}}, "states": [{"charge": 0, "net_spin_μB": 0, "structure_in_HSE06": {"point_group_within_0.04_Å": "m", "in_words": "One As has 4 Cd at 2.54 to 2.60 Å, and lies on a site of Te, which in the perfect crystal has 4 neighbours at a mean 2.84 Å. One Cl has 3 Cd at 2.76 to 2.81 Å, and lies 0.37 Å from a site of Te, which in the perfect crystal has 4 neighbours at a mean 2.84 Å. The host's other largest moves are Cd by 0.61 Å.", "nearest_atoms_Å": ["As 1.77 -0.08 -1.77", "Cl -1.77 0.08 1.77", "Cd 0.51 -1.90 -0.51", "Cd 0.21 1.35 -3.27", "Cd 3.27 1.35 -0.22", "Cd 3.26 -1.61 -3.26", "Cd -3.23 -1.74 3.24", "Cd -3.24 1.59 -0.09", "Cd 0.09 1.58 3.24"]}, "Bader_charges_and_volumes_in_HSE06": "As -0.73 e and 35.3 Å³; Cl -0.70 e and 37.2 Å³; the perfect host's Cd +0.63 e and 24.9 Å³; the perfect host's Te -0.63 e and 45.7 Å³", "elastic_dipole_eV": {"HSE06": [-3.1, -3.2, -3.1, 0.9, -1.0, -0.9], "DD-r²SCAN": [-4.0, -4.0, -4.0, 0.7, -0.8, -0.7], "r²SCAN": [-4.0, -4.0, -4.0, 0.7, -0.8, -0.7]}, "relaxation_volume_Å3": {"HSE06": -12.7, "DD-r²SCAN": -15.2, "r²SCAN": -15.8}, "slopes_of_the_formation_energy": {"meV_per_%_of_biaxial_strain": {"(0 0 1), (1 0 0)": {"HSE06": 23, "DD-r²SCAN": 27, "r²SCAN": 26}, "(0 1 0)": {"HSE06": 21, "DD-r²SCAN": 26, "r²SCAN": 26}}, "meV_per_%_of_strain_under_uniaxial_stress": {"[1 1 0], [0 1 -1], [1 0 1]": {"HSE06": 20, "DD-r²SCAN": 21, "r²SCAN": 20}, "[1 -1 0], [0 1 1]": {"HSE06": 2, "DD-r²SCAN": 6, "r²SCAN": 6}, "[1 0 -1]": {"HSE06": 0, "DD-r²SCAN": 4, "r²SCAN": 5}}}}], "agreement_of_the_methods": "Each of the defect's volumes and slopes has 3 methods. Of the 4 that aren't close to zero, they agree on every sign, and their range is a median 17% of the largest size.", "series_in_HSE06": {"hydrostatic_pressure": {"volume_change_%": [-1.5, 0.0, 1.5], "pressure_GPa": [0.61, 0.0, -0.57], "band_gap_eV": [1.552, 1.501, 1.45], "charge_0": {"change_in_formation_energy_meV": [-52, 0, 43], "mean_distance_from_As_to_its_4_nearest_Cd_Å": [2.573, 2.584, 2.594], "mean_distance_from_Cl_to_its_3_nearest_Cd_Å": [2.776, 2.789, 2.805]}}, "biaxial_strain_on_(0 0 1)_unless_another_is_named": {"strain_%": [-2.0, -1.0, 0.0, 1.0, 2.0], "stress_GPa": [-0.88, -0.43, 0.0, 0.41, 0.79], "volume_change_per_unit_strain": 0.7, "band_gap_eV": [1.487, 1.497, 1.501, 1.427, 1.356], "charge_0": {"plane": ["(0 0 1)", "(0 0 1)", null, "(0 1 0)", "(0 1 0)"], "change_in_formation_energy_meV": [-56, -25, 0, 18, 30], "mean_distance_from_As_to_its_4_nearest_Cd_Å": [2.574, 2.579, 2.584, 2.588, 2.592], "mean_distance_from_Cl_to_its_3_nearest_Cd_Å": [2.776, 2.782, 2.789, 2.796, 2.804]}}, "uniaxial_stress_along_[1 1 0]_unless_another_is_named": {"strain_%": [-1.0, 0.0, 1.0], "stress_GPa": [-0.42, 0.0, 0.41], "volume_change_per_unit_strain": 0.35, "band_gap_eV": [1.472, 1.501, 1.464], "charge_0": {"direction": ["[1 1 0]", null, "[1 0 -1]"], "change_in_formation_energy_meV": [-21, 0, -2], "mean_distance_from_As_to_its_4_nearest_Cd_Å": [2.581, 2.584, 2.585], "mean_distance_from_Cl_to_its_3_nearest_Cd_Å": [2.781, 2.789, 2.787]}}}, "run_times": ["HSE06 relaxation and search for lower states of the perfect supercell, in the DFT code (256 atoms): 171 s on one H100.", "HSE06 relaxation and search for lower states, in the DFT code (256 atoms): 170 s on one H100.", "HSE06 relaxations and searches for lower states under strain of the perfect supercell, in the DFT code, 5 runs (256 atoms): 313 to 651 s each on one H100.", "HSE06 relaxations and searches for lower states under strain, in the DFT code (256 atoms): 1,260 s on one H100.", "DD-r²SCAN relaxation and search for lower states of the perfect supercell, in the DFT code (256 atoms): 246 s on one H100.", "DD-r²SCAN relaxation and search for lower states, in the DFT code (256 atoms): 258 s on one H100.", "r²SCAN relaxation and search for lower states of the perfect supercell, in the DFT code (256 atoms): 874 s on 32 vCPUs (Intel Xeon).", "r²SCAN relaxation and search for lower states, in the DFT code (256 atoms): 718 s on 32 vCPUs (Intel Xeon 6975P-C)."]}